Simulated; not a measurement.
{"formula": "Ca6Rh2Ag", "space_group": "Immm", "property": "orbital make-up of the electronic states", "method": {"name": "r²SCAN, with Löwdin's projections of the states", "program": "our DFT code", "known_error": "In our tests on 61 crystals, our DFT code and VASP agreed within 0.05 eV on a centre and 1 point on a share nine times in ten, but another choice of orbitals often changes a share by 10 to 60% of itself, and typically moves a centre by 0.1 eV, or by 0.3 for an early metal's d and 0.7 for a metal's p."}, "notes": ["Our DFT code projects the states on free atoms' orbitals, made orthogonal by Löwdin's method, and our own script averages over energy, so counts and shares are approximate.", "A shell's centre is the mean energy of the middle 80% of its filled states, over all its element's atoms, and its marks are the means around their 10% and 90% points. Its count includes its share of the bonds, so a formally empty shell has one too.", "Energies are from the Fermi level, and states are counted down to −12 eV. A shell may have gaps between its marks, so its centre is a mean and needn't be a level. Weight in a distant band can pull a mark far out, and the centre too.", "Densities of states are of both spins, and are converged to about 5%, except beside narrow peaks and in dips. Those at the Fermi level are averaged over about 0.1 eV, so beside a steep edge they take in its tail.", "The rest of the states lies in shells that aren't named, such as most elements' outer s, or in no orbital, as between the atoms. Most metals' empty p shells aren't projected on, so their neighbours' counts and shares take in part of that weight.", "The empty d shell of Ca is projected on for the shares, and not for the counts.", "The d shell of Ca is wide enough to take in part of the neighbours' states, so its weight at the Fermi level can be too high."], "caution": "The crystal's structure or ground state is in some doubt; see the notes after the results.", "values": {"filled_shells": {"Rh 4d": {"electrons_per_atom": 9.0, "centre_eV": -1.86, "lower_mark_eV": -2.5, "upper_mark_eV": -1.0}, "Ag 4d": {"electrons_per_atom": 9.9, "centre_eV": -4.78, "lower_mark_eV": -5.0, "upper_mark_eV": -4.6}}, "states_at_the_fermi_level_per_eV_per_atom": 0.5, "mean_states_per_eV_per_atom_in_ranges_from_the_fermi_level": {"−1.5 to 0 eV": 0.65, "−0.3 to 0 eV": 0.51, "0 to 0.3 eV": 0.56, "0 to 1.5 eV": 0.76}, "shares_at_the_fermi_level_percent": {"Ca 3d": 48, "Rh 4d": 13, "Ag 4d": 1, "the rest": 38}, "states_at_the_fermi_level_per_eV_per_atom_of_its_element": {"Ca 3d": 0.36, "Rh 4d": 0.31, "Ag 4d": 0.027}}, "structure": {"cell": {"a": 9.606, "b": 9.665, "c": 10.794}, "sites": [["Ca", "8l", 0, 0.301, 0.2424], ["Ca", "8m", 0.1755, 0, 0.1602], ["Ca", "8n", 0.2881, 0.3226, 0], ["Rh", "4g", 0, 0.1918, 0], ["Rh", "4i", 0, 0, 0.3759], ["Ag", "2b", 0, 0.5, 0.5], ["Ag", "2d", 0.5, 0, 0.5]], "relaxed_in": "r²SCAN", "starting_structure": "a calculated one from the Alexandria database"}, "ground_state": {"method": "r²SCAN", "program": "our DFT code", "energy_above_hull_meV_per_atom": 24, "magnetic_order": "ferromagnetic"}, "notes_on_the_results": {"notes": ["Within 1.5 eV of the Fermi level the density of states, per eV and atom and averaged over about 0.1 eV, is highest (1.36) at the lower end of that range. Within 1.5 eV of the Fermi level it is lowest (0.49) at −0.65 eV.", "The remaining notes are on the crystal's structure and ground state.", "DFT often gives a metal weak moments that the real one lacks, so this one's may not be real."]}, "run_times": {"this_property": ["Our DFT code, r²SCAN single point with density of states, 4 runs (18 atoms, 5×5×5 k-mesh, 10×10×10 k-mesh for the density of states, spin-polarised): 2.6 to 3.7 min each on 16 vCPUs (AMD EPYC), summing to 13 min.", "Of these, the runs added for the analysis of the shells (methods run: r²SCAN) used 96 vCPU-minutes.", "Of these, the runs added for the analysis of the Fermi level (methods run: r²SCAN) used 1.9 vCPU-hours.", "A calculation may also rest on runs that weren't added for it."]}}